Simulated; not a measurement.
{"formula": "CoAsS", "space_group": "Pmn2_1", "property": "second-order optical susceptibility", "method": {"name": "r²SCAN perturbation theory to third order, for the electrons at low frequency with the ions held", "program": "The DFT code, with our own scripts for the figures over directions", "known_error": "The error of these figures isn't known, since our tests against measurement counted no such run."}, "notes": ["The response has local fields but no excitons, and keeps r²SCAN's own gap, which is about 0.2 eV on its k-mesh, though a mesh can miss the band edges."], "caution": "Some of these results are doubtful; see the notes after them.", "structure": {"cell": {"a": 3.467, "b": 4.585, "c": 5.546}, "sites": [["Co", "2a", 0, 0.2388, 0], ["As", "2a", 0, 0.4585, 0.3758], ["S", "2a", 0, 0.0512, 0.6258]], "relaxed_in": "r²SCAN", "starting_structure": "a measured one from the Crystallography Open Database"}, "values": {"powder_d_pm_per_V": null, "largest_d_with_pump_and_harmonic_polarised_alike_pm_per_V": null}, "ground_state": {"method": "r²SCAN", "program": "dft", "energy_above_hull_meV_per_atom": 0, "magnetic_order": "none"}, "notes_on_the_results": {"notes": ["This run failed a check, so its figures are only in these notes, as calculated, and aren't given as values. In r²SCAN the gap is only 0.09 eV, under our limit of 0.3 eV, below which a response of third order may be far off.", "d = χ⁽²⁾/2 in pm/V, with x, y and z along a, b and c: d₃₂ = +89.6, d₃₃ = +26.7, d₃₁ = −3.95, and symmetry gives the rest.", "Kurtz and Perry's root mean square over orientations, as for a powder, is 61.2 pm/V. With the pump and its harmonic polarised alike, d reaches 109 pm/V, at θ = 53° from z and φ = 90° from x.", "The electrons' refractive index at low frequency is 4.233 for light polarised along a, 4.360 along b and 4.287 along c. Miller's ratio, the powder's d over the cube of the mean susceptibility of 17.4, is 0.012 pm/V. The run bounds its own numerical error at 0.83 pm/V in an entry of d.", "The remaining notes are on the crystal's structure and ground state.", "The crystal's relaxation began in space group P2_1 with 6 atoms in the primitive cell, and ended within 0.03 Å of the higher symmetry of space group Pmn2_1.", "In r²SCAN, a gap as narrow as this crystal's is often half the real one, or less."]}, "run_times": {"this_property": ["r²SCAN DFPT Raman tensors and χ⁽²⁾ with their ground state (6 atoms, 140 k-points, 616-point k-mesh for the density and further k-points of its own for the field's response): 98 s on 16 vCPUs (AMD EPYC)."]}}